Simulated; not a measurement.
{"formula": "CaNi7O12", "space_group": "Im-3", "property": "vacancy", "of": {"defect": "Ca vacancy", "charge": 0}, "method": {"name": "r²SCAN+U (U = 2.4 eV on Ni) supercell, relaxed in a fixed cell", "program": "dft", "known_error": ""}, "notes": ["It is in a ferromagnetic supercell of 80 atoms that repeats every 10.1 Å.", "No start put an electron or a hole on a chosen atom, so a lower state in which one is trapped may have been missed.", "In the compound the chemical potential of Ca is at most its element's, and wherever it is lower, the vacancy costs less by as much.", "The remaining notes are on the crystal's structure and ground state.", "r²SCAN+U can choose the wrong magnetic order, or give one to a crystal that really has none."], "caution": "Some of these results are doubtful; see the notes after them.", "values": {"formation_energy_with_its_atom_put_in_its_element_eV": 9.56, "the_same_with_no_atom_moved_eV": 10.34, "element_as": "fcc Ca (space group Fm-3m)", "change_of_net_moment_muB": -2.0}, "structure": {"cell": {"a": 7.161}, "sites": [["Ca", "2a", 0, 0, 0], ["Ni", "6b", 0, 0.5, 0.5], ["Ni", "8c", 0.25, 0.25, 0.25], ["O", "24g", 0, 0.1789, 0.3116]], "relaxed_in": "r²SCAN+U (U = 2.4 eV on Ni)", "starting_structure": "a calculated one from the Open Quantum Materials Database"}, "ground_state": {"method": "r²SCAN+U", "program": "dft", "energy_above_hull_meV_per_atom": 72, "magnetic_order": "ferromagnetic"}, "notes_on_the_results": {"notes": ["Relaxing moves the nearest atoms: 12 O by 0.13 Å outwards.", "A learned potential (PET-OMat) finds the crystal itself ready to distort, which may be its own error, so DFT started from the undistorted crystal. Other minima weren't looked for, and one may be lower.", "The remaining notes are on the crystal's structure and ground state.", "The Ni ions lie on a symmetry axis and, by a rough count from the net moment, may have their d level partly filled, and no run started from a Jahn–Teller distortion that alternates from ion to ion. So r²SCAN+U could have missed a gap that needs such a distortion, or an order of the orbitals or charges.", "The crystal comes out as a metal with its U, which suits insulators: a U favours moments, and an order of charges or orbitals that would open a gap can be missed."]}, "run_times": {"this_property": ["The learned potential PET-OMat, relaxations of a supercell with a vacancy (79 atoms, 1 defect position): 1.7 min on 16 vCPUs (AMD EPYC).", "r²SCAN+U relaxation in a fixed cell, 2 runs (3×3×3 k-mesh, spin-polarised): 32 s (80 atoms, 4 steps) and 42 s (79 atoms, 6 steps) on 16 vCPUs (AMD EPYC).", "r²SCAN+U single point, 3 runs (spin-polarised): from 16 s (20 atoms, 864 k-points) to 95 s (79 atoms, 6×6×6 k-mesh) on 16 vCPUs (AMD EPYC), summing to 2.3 min.", "r²SCAN+U single point (20 atoms, 108 k-points, spin-polarised): 15 s on 4 vCPUs (AMD EPYC).", "Together these used 84 vCPU-minutes.", "Its runs, timed or not, include those on the perfect crystal, but not any shared ones behind its element's energy."]}}